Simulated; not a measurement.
{"formula": "ScCl4", "space_group": "C2/m", "property": "orbital make-up of the electronic states", "method": {"name": "r²SCAN+rVV10, with Löwdin's projections of the states", "program": "our DFT code", "known_error": "In our tests on 61 crystals, our DFT code and VASP agreed within 0.05 eV on a centre and 1 point on a share nine times in ten, but another choice of orbitals often changes a share by 10 to 60% of itself, and typically moves a centre by 0.1 eV, or by 0.3 for an early metal's d and 0.7 for a metal's p."}, "notes": ["Our DFT code projects the states on free atoms' orbitals, made orthogonal by Löwdin's method, and our own script averages over energy, so counts and shares are approximate.", "A shell's centre is the mean energy of the middle 80% of its filled states, over all its element's atoms, and its marks are the means around their 10% and 90% points. Its count includes its share of the bonds, so a formally empty shell has one too.", "Energies are from the valence-band top, and states are counted down to −17 eV. A shell may have gaps between its marks, so its centre is a mean and needn't be a level. Weight in a distant band can pull a mark far out, and the centre too.", "The shares of the highest filled and the lowest empty state are means over any states that are degenerate with them. Those within 0.3 eV can differ, since a flatter band nearby can outweigh that state.", "The rest of the states lies in shells that aren't named, such as most elements' outer s, or in no orbital, as between the atoms. Most metals' empty p shells aren't projected on, so their neighbours' counts and shares take in part of that weight.", "The d shell of Sc is wide enough to take in part of the neighbours' states, so its weight in the filled states can be too high.", "The remaining notes are on the crystal's structure and ground state.", "The gap of a halide in r²SCAN+rVV10 is typically 25 to 35% too narrow, by our tests."], "structure": {"cell": {"a": 6.372, "b": 11.004, "c": 8.784, "beta": 101.04}, "sites": [["Sc", "4g", 0, 0.1674, 0], ["Cl", "4i", 0.0986, 0, 0.8365], ["Cl", "4i", 0.3501, 0, 0.5171], ["Cl", "8j", 0.1369, 0.3201, 0.8351]], "relaxed_in": "r²SCAN+rVV10", "starting_structure": "a calculated one from the Open Quantum Materials Database"}, "values": {"filled_shells": {"Sc 3d": {"electrons_per_atom": 1.5, "centre_eV": null, "lower_mark_eV": null, "upper_mark_eV": -1.6}, "Cl 3p": {"electrons_per_atom": 5.3, "centre_eV": -2.2, "lower_mark_eV": -3.7, "upper_mark_eV": -0.6}}, "shares_within_0.3_eV_of_the_valence_band_top_percent": {"Cl 3p": 99}, "shares_within_0.3_eV_of_the_conduction_band_bottom_percent": {"Cl 3p": 79, "Sc 3d": 11, "the rest": 10}, "shares_of_the_highest_filled_state_percent": {"Cl 3p": 99, "the rest": 1}, "shares_of_the_lowest_empty_state_percent": {"Cl 3p": 78, "Sc 3d": 11, "the rest": 11}}, "ground_state": {"method": "r²SCAN+rVV10", "program": "our DFT code", "energy_above_hull_meV_per_atom": 36, "magnetic_order": "none"}, "notes_on_the_results": {"notes": ["Part of Sc 3d lies far down, among the s bands, which pull its lower mark down to −11.4 eV, and can pull its centre too, which comes out at −3.23 eV, so neither is given as a value."]}, "run_times": {"this_property": ["Our DFT code, r²SCAN+rVV10 single point with density of states (10 atoms, 75 k-points, 700-point k-mesh for the density of states): 24 s on 16 vCPUs (Intel Xeon)."]}}